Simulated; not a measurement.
{"material": "amorphous Zr₅₁Si₃₆Y₁₃ oxynitride with 46% N", "family": "amorphous high-κ oxides", "design": {"base": "Zr", "second": "Y", "second_percent": 13, "third": "Si", "third_percent": 36, "fourth": null, "fourth_percent": 0, "nitrogen": 46}, "nominal_atomic_percent": {"N": 28.12, "O": 33.01, "Si": 13.99, "Y": 5.05, "Zr": 19.82}, "method": "One cell of this glass, which learned potentials quenched from the melt and DFT then relaxed. One cell's values scatter about the glass's. Springs kept the hot anions from pairing. So fast a quench leaves more disorder than a real glass has, and the composition may really crystallise or unmix. VASP then calculated the cells in r²SCAN+rVV10 at one k-point, without spin. A cell counts as relaxed if no force is over 0.15 eV/Å. A learned potential proposes how the ions follow a strain or a field, and directions in which it slides are pinned. That can leave one cell's modulus a fifth too high. The moduli are Voigt's averages, an upper bound. Neighbours are counted within 1.32 times the cation's usual distance to its three nearest anions, and their means are over the cations. The mean bond length averages each kind of bond's median. The formation energy is from the elements' crystals and molecules, whose runs had their own cutoff and k-meshes, with no correction. The electrons' responses are plain r²SCAN's. The spectrum is of independent electrons on a finer mesh, with the empty bands raised by HSE06's shift. Tauc's line is fitted where α is 30,000 to 200,000 per cm, and no gap is given where it ends well below the cells' lowest transitions. The index is at 633 nm, from ε∞ in a finite field, with that spectrum's dispersion.", "check_against_measurements": {"summary": "Against measurements on dense films and bulk glasses of oxides and oxynitrides, this method's mean error, and its root-mean-square error in a change, were: density 1% low and 5% (45 cases); Young's modulus 18% low and 21% (29 cases); index 1% high and 3% (34 cases); dielectric constant κ 3% low and 37% (76 cases); Tauc gap 13% low and 23% (31 cases, and 1 with no value). Over amorphous materials of all sorts, they were 1% high and 2% for 50 bond lengths, and 1% high and 13% for 53 coordination numbers. No formation energy or thermal conductivity was compared.", "properties": {"density": {"bar": "met", "least_change_taken_as_resolved": "12%"}, "Young's modulus": {"bar": "missed, with an error in a change of 21% (23% among films), against a bar of 11% and 64% for predicting no change", "least_change_taken_as_resolved": "26%"}, "refractive index": {"bar": "missed, with an error in a change of 4.1% among films, against a bar of 3.5% and 19% for predicting no change", "least_change_taken_as_resolved": "7%"}, "dielectric constant κ": {"bar": "missed, with an error in a change of 37% (45% among films), against a bar of 15% and 90% for predicting no change", "least_change_taken_as_resolved": "57%"}, "Tauc gap": {"bar": "missed, with an error in a change of 23%, against a bar of 9% and 39% for predicting no change", "least_change_taken_as_resolved": "26%"}, "mean bond length": {"bar": "missed, with an error in a change of 2.7% among films, against a bar of 2% and 22% for predicting no change", "least_change_taken_as_resolved": "4%"}, "mean coordination number": {"bar": "missed, with an error in a change of 13% (15% among films), against a bar of 10% and 69% for predicting no change", "least_change_taken_as_resolved": "17%"}}}, "known_limit": "In the comparison with measurements, five of nine films with much La or Zr had a calculated κ of 1.6 to 1.8 times the measured one, though two of LaLuO₃ had a third too little. So a rise in κ that comes from adding either may not be real.", "atoms_in_the_cell": {"N": 29, "O": 34, "Si": 15, "Y": 5, "Zr": 20}, "density_g_per_cm3": 4.74, "youngs_modulus_gpa": 151.205, "mean_coordination": 5.375, "mean_bond_length_angstrom": 2.071, "formation_energy_ev_per_atom": -2.5, "static_dielectric_constant": 19.594, "refractive_index": 2.28, "tauc_gap_ev": 3.415, "bulk_modulus_gpa": 139.662, "shear_modulus_gpa": 57.294, "electronic_dielectric_constant": 4.929, "hse06_gap_between_levels_at_gamma_ev": 3.485, "failures": [], "structure_from_the_learned_potential": {"cubic_cell_side_angstrom": 10.844, "positions_angstrom": {"N": [[4.418, 9.624, 0.373], [0.426, 9.29, 5.1], [10.218, 4.662, 7.466], [6.365, 7.67, 10.471], [0.819, 1.937, 3.912], [10.391, 10.786, 1.633], [1.697, 2.576, 9.006], [4.695, 3.828, 0.273], [6.458, 9.606, 4.879], [8.708, 8.772, 0.761], [7.891, 3.579, 0.45], [0.553, 8.353, 0.373], [9.93, 4.597, 3.295], [1.824, 5.993, 0.928], [2.541, 7.162, 7.055], [5.166, 1.187, 4.841], [5.458, 1.417, 10.351], [2.37, 2.971, 1.576], [10.114, 5.607, 0.559], [6.471, 7.49, 6.617], [7.664, 10.394, 7.059], [4.944, 2.128, 7.642], [6.805, 10.104, 9.981], [7.419, 2.332, 6.887], [9.086, 7.772, 3.672], [2.007, 1.195, 6.179], [10.559, 2.664, 1.428], [6.123, 8.365, 2.597], [5.604, 3.972, 5.422]], "O": [[7.007, 6.078, 1.341], [0.951, 6.543, 9.218], [8.262, 4.894, 5.757], [6.146, 4.688, 7.863], [5.216, 9.782, 7.515], [4.281, 6.887, 4.995], [7.533, 2.908, 3.991], [6.034, 0.331, 1.834], [2.671, 10.593, 2.454], [2.825, 7.845, 2.739], [1.446, 3.928, 6.0], [3.504, 5.121, 2.685], [8.207, 5.39, 9.467], [7.026, 5.616, 3.731], [3.409, 4.473, 8.093], [3.303, 0.343, 8.566], [9.583, 7.646, 6.399], [0.574, 6.655, 4.805], [8.188, 1.391, 1.876], [1.801, 0.24, 10.815], [10.027, 3.377, 9.696], [0.995, 9.2, 8.136], [2.82, 8.353, 9.644], [3.241, 3.083, 4.505], [9.88, 2.707, 5.566], [10.446, 0.796, 7.401], [8.523, 8.13, 8.941], [10.148, 10.532, 9.899], [5.017, 3.053, 2.756], [8.371, 1.601, 9.199], [9.029, 0.492, 4.34], [4.738, 6.734, 8.796], [4.471, 6.767, 0.981], [3.448, 9.651, 5.229]], "Si": [[0.566, 6.704, 0.055], [1.88, 2.556, 5.16], [7.715, 8.653, 10.259], [10.264, 7.902, 4.914], [7.167, 4.33, 4.711], [4.807, 2.777, 4.402], [5.656, 10.745, 0.278], [3.81, 3.778, 1.725], [5.984, 7.384, 1.265], [9.092, 4.494, 10.48], [6.013, 3.295, 7.0], [3.127, 6.484, 1.871], [10.217, 9.556, 0.467], [6.518, 9.202, 6.557], [1.823, 7.826, 8.452]], "Y": [[6.056, 5.368, 10.116], [9.666, 9.484, 7.772], [8.246, 6.288, 7.53], [4.69, 10.131, 3.32], [8.234, 9.794, 2.707]], "Zr": [[9.368, 1.54, 0.223], [8.78, 6.193, 2.387], [7.27, 0.814, 5.342], [2.394, 7.954, 5.091], [1.343, 4.397, 8.21], [9.497, 2.433, 3.283], [4.399, 6.033, 7.02], [0.151, 0.454, 5.351], [10.442, 4.76, 5.436], [3.864, 0.414, 6.525], [6.38, 2.498, 1.135], [1.346, 0.542, 8.822], [6.211, 7.415, 4.472], [2.45, 9.346, 0.824], [3.824, 2.56, 9.367], [1.327, 1.206, 1.903], [6.665, 0.868, 8.536], [4.852, 8.682, 9.373], [9.379, 2.677, 7.641], [0.746, 4.359, 1.863]]}}, "structure_relaxed_by_dft": {"cubic_cell_side_angstrom": 10.844, "positions_angstrom": {"N": [[4.41, 9.631, 0.37], [0.449, 9.271, 5.07], [10.21, 4.683, 7.455], [6.341, 7.685, 10.484], [0.821, 1.92, 3.916], [10.391, 10.793, 1.635], [1.693, 2.579, 8.998], [4.712, 3.838, 0.289], [6.489, 9.62, 4.853], [8.712, 8.768, 0.768], [7.897, 3.576, 0.439], [0.553, 8.355, 0.368], [9.937, 4.581, 3.282], [1.825, 6.0, 0.924], [2.548, 7.157, 7.052], [5.18, 1.188, 4.857], [5.459, 1.43, 10.349], [2.376, 2.971, 1.549], [10.118, 5.6, 0.559], [6.477, 7.497, 6.584], [7.647, 10.411, 7.066], [4.936, 2.131, 7.656], [6.809, 10.119, 10.001], [7.414, 2.336, 6.905], [9.087, 7.756, 3.666], [2.001, 1.185, 6.195], [10.577, 2.659, 1.409], [6.124, 8.372, 2.604], [5.609, 3.971, 5.421]], "O": [[7.018, 6.083, 1.331], [0.948, 6.537, 9.215], [8.265, 4.897, 5.749], [6.14, 4.688, 7.864], [5.212, 9.76, 7.497], [4.286, 6.876, 5.001], [7.544, 2.909, 3.991], [6.017, 0.356, 1.833], [2.661, 10.579, 2.454], [2.809, 7.83, 2.764], [1.442, 3.917, 6.005], [3.48, 5.11, 2.695], [8.207, 5.409, 9.469], [7.018, 5.604, 3.714], [3.414, 4.479, 8.128], [3.301, 0.316, 8.573], [9.567, 7.683, 6.398], [0.564, 6.648, 4.826], [8.193, 1.395, 1.883], [1.81, 0.235, 10.815], [10.026, 3.388, 9.683], [0.985, 9.189, 8.133], [2.823, 8.335, 9.64], [3.238, 3.065, 4.517], [9.879, 2.693, 5.57], [10.444, 0.783, 7.396], [8.49, 8.145, 8.94], [10.156, 10.529, 9.904], [5.015, 3.062, 2.768], [8.406, 1.581, 9.191], [9.047, 0.483, 4.341], [4.762, 6.76, 8.779], [4.466, 6.764, 1.004], [3.444, 9.653, 5.232]], "Si": [[0.561, 6.706, 0.055], [1.874, 2.54, 5.17], [7.703, 8.659, 10.277], [10.262, 7.901, 4.911], [7.166, 4.33, 4.709], [4.808, 2.774, 4.41], [5.642, 10.758, 0.281], [3.815, 3.779, 1.728], [5.981, 7.384, 1.274], [9.091, 4.499, 10.474], [6.004, 3.296, 7.007], [3.117, 6.478, 1.882], [10.216, 9.555, 0.474], [6.525, 9.208, 6.539], [1.82, 7.818, 8.443]], "Y": [[6.056, 5.378, 10.109], [9.648, 9.495, 7.791], [8.259, 6.296, 7.529], [4.687, 10.132, 3.321], [8.233, 9.79, 2.723]], "Zr": [[9.376, 1.529, 0.226], [8.778, 6.186, 2.382], [7.277, 0.826, 5.34], [2.38, 7.962, 5.065], [1.34, 4.416, 8.201], [9.502, 2.422, 3.272], [4.401, 6.042, 7.013], [0.16, 0.435, 5.348], [10.441, 4.754, 5.431], [3.86, 0.416, 6.545], [6.383, 2.511, 1.15], [1.341, 0.54, 8.816], [6.213, 7.403, 4.469], [2.448, 9.338, 0.819], [3.812, 2.585, 9.382], [1.351, 1.205, 1.893], [6.682, 0.883, 8.551], [4.837, 8.701, 9.36], [9.383, 2.67, 7.638], [0.756, 4.352, 1.852]]}}, "run_times": ["melt and quench on the learned potential PET-MAD-S 1.6 (with VASP's single points, to correct its pressure), 6 runs (100 to 103 atoms): 10,015 to 12,469 s each on 4 vCPUs (AMD EPYC).", "r²SCAN+rVV10 relaxation in VASP, 6 runs (100 to 103 atoms): 318 to 979 s each on 16 vCPUs (AMD EPYC).", "r²SCAN response to a field in VASP, 4 runs (100 to 103 atoms): 1,916 to 4,516 s each on 16 vCPUs (AMD EPYC).", "r²SCAN+rVV10 force constants in VASP, 4 runs (100 to 103 atoms): 587 to 857 s each on 16 vCPUs (AMD EPYC).", "r²SCAN+rVV10 elastic constants in VASP, 5 runs (103 atoms): 630 to 1,064 s each on 16 vCPUs (AMD EPYC, Intel Xeon).", "HSE06 levels in VASP, 4 runs (100 to 103 atoms): 172 to 266 s each on 16 vCPUs (AMD EPYC, Intel Xeon).", "r²SCAN optical spectrum in VASP, 4 runs (100 to 103 atoms): 597 to 811 s each on 16 vCPUs (AMD EPYC, Intel Xeon).", "r²SCAN+rVV10 elastic constants in VASP, with no result: 1,061 s on 16 vCPUs (AMD EPYC)."]}